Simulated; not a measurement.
{"formula": "Y4MgZn2Ga", "space_group": "R-3m", "property": "relaxed structure and formation energy", "method": {"name": "r²SCAN", "program": "dft", "known_error": "On alloys and other crystals with few anions or none in our tests, it missed measured formation enthalpies by 0.05 eV per atom and volumes by 1.5% on average. Its competing phases and elements may have used any of our builds. Put on one zero, their energies agreed within 0.13 meV per atom in nine of ten, but about one magnetic run in fifty ended in another state."}, "notes": ["A learned potential took the relaxation's first steps, and DFT finished it. No distortion of lower symmetry was looked for, except any that an order of spins or orbitals brings, so the crystal may be unstable against one.", "The hull is built from a list of measured and predicted phases of these elements, in the same method. Most of those were relaxed by a learned potential and then loosely by DFT, which in a few left the potential's cell as it was.", "In our tests the cohesive energies of 22 transition metals missed by 0.4 eV per atom on average, and a compound carries its elements' errors in proportion.", "The states at the Fermi level are averaged over about 0.1 eV.", "A label such as Y1 counts that element's sites, in the structure's order.", "Our list of phases has no other structure of this formula, so none was compared."], "structure": {"cell": {"a": 5.115, "c": 25.206}, "sites": [["Y", "6c", 0, 0, 0.1297], ["Y", "6c", 0, 0, 0.3809], ["Mg", "3a", 0, 0, 0], ["Zn", "6c", 0, 0, 0.2601], ["Ga", "3b", 0, 0, 0.5]], "relaxed_in": "r²SCAN", "before_relaxation": {"source": "a calculated one from the Alexandria database", "space_group": "R-3m", "cell": {"a": 5.129, "c": 25.262}, "sites": [["Y", "6c", 0, 0, 0.129], ["Y", "6c", 0, 0, 0.38], ["Mg", "3a", 0, 0, 0], ["Zn", "6c", 0, 0, 0.2585], ["Ga", "3b", 0, 0, 0.5]]}}, "values": {"formation_energy_eV_per_atom": -0.391, "energy_above_hull_meV_per_atom": 36, "cohesive_energy_eV_per_atom": 3.39, "band_gap_eV": 0.0, "states_at_fermi_level_per_eV_per_atom": 0.8, "unenhanced_sommerfeld_coefficient_mJ_per_K2_per_mol_of_atoms": 1.88, "density_g_per_cm3": 5.06, "volume_Å3_per_atom": 23.79, "magnetic_order": "none", "dimensions_of_bonding": 3, "is_polar": false, "nearest_neighbours_Å": {"Y–Ga": 3.0, "Y–Zn": 3.02, "Y–Mg": 3.19}, "neighbours": {"Y1": "3 Ga at 3.10 Å, 1 Mg at 3.27 Å, 4 Zn (3 at 3.28 and 1 at 3.29 Å) and 6 Y (3 at 3.49 and 3 at 3.61 Å)", "Y2": "1 Ga at 3.00 Å, 4 Zn (3 at 3.02 and 1 at 3.04 Å), 3 Mg at 3.19 Å and 3 Y at 3.61 Å", "Mg": "8 Y (6 at 3.19 and 2 at 3.27 Å) and 6 Zn at 3.48 Å", "Zn": "8 Y at 3.02 to 3.29 Å and 3 Mg at 3.48 Å", "Ga": "8 Y (2 at 3.00 and 6 at 3.10 Å) [cube]"}, "shortest_distances_of_other_pairs_Å": {"Zn–Ga": 3.78}, "lowest_mixture_of_other_formulas": [{"formula": "Y3Mg3ZnGa2", "space_group": "P-62m", "share_of_atoms": 0.375, "formation_energy_eV_per_atom": -0.518, "structure_is_from": "OQMD"}, {"formula": "Y2Zn", "space_group": "Pnma", "share_of_atoms": 0.312, "formation_energy_eV_per_atom": -0.273, "structure_is_from": "OQMD"}, {"formula": "YZn", "space_group": "Pm-3m", "share_of_atoms": 0.208, "formation_energy_eV_per_atom": -0.385, "structure_is_from": "the Materials Project"}, {"formula": "Y3Ga2", "space_group": "I4/mcm", "share_of_atoms": 0.104, "formation_energy_eV_per_atom": -0.653, "structure_is_from": "the Materials Project"}], "energy_above_that_mixture_meV_per_atom": 36}, "notes_on_the_results": {"notes": ["The formation energy is relative to hcp Y (ferromagnetic in r²SCAN, unlike the real metal; the moments lower that metal by about 40 meV per Y atom), hcp Mg, hcp Zn and α-Ga.", "No lower state came from starting with parallel or opposed spins."]}, "run_times": {"relaxation_and_ground_state": ["The learned potential PET-MAD, first guess at the structure, which DFT may not use (8 atoms): 13 s on 4 vCPUs (AMD EPYC).", "r²SCAN single point, 12 runs (8 atoms): from 6 s (196 k-points, light settings) to 17 s (196 k-points, spin-polarised, light settings) on 4 vCPUs (AMD EPYC), summing to 2.5 min.", "r²SCAN single point, 4 runs (16 atoms, 98 k-points, spin-polarised, light settings): 7 to 8 s each on 16 vCPUs (AMD EPYC), summing to 30 s.", "r²SCAN relaxation (8 atoms, 242 k-points, 5 steps): 9 s on 16 vCPUs (AMD EPYC).", "r²SCAN single point with band energies (8 atoms, 256 k-points, bands at 150 k-points): 6 s on 16 vCPUs (AMD EPYC).", "Together these used 23 vCPU-minutes."]}}